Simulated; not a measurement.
{"formula": "Li4PtCrO6", "space_group": "C2", "property": "relaxed structure and formation energy", "method": {"name": "r²SCAN", "program": "dft", "known_error": "On oxides and halides in our tests, it missed measured formation enthalpies by 0.07 eV per atom and volumes by 1% on average. Its competing phases and elements may have used any of our builds. Put on one zero, their energies agreed within 0.13 meV per atom in nine of ten, but about one magnetic run in fifty ended in another state."}, "notes": ["A learned potential took the relaxation's first steps, and DFT finished it. No distortion of lower symmetry was looked for, except any that an order of spins or orbitals brings, so the crystal may be unstable against one.", "The values with spin–orbit coupling rest on a further run, with no atom moved and the spins started along c. All the others leave it out.", "The hull is built from a list of measured and predicted phases of these elements, in the same method. Most of those were relaxed by a learned potential and then loosely by DFT, which in a few left the potential's cell as it was.", "In our tests the cohesive energies of 22 transition metals missed by 0.4 eV per atom on average, and a compound carries its elements' errors in proportion.", "A label such as Li1 counts that element's sites, in the structure's order.", "The formation energy is relative to bcc Li, fcc Pt, antiferromagnetic bcc Cr and O₂ molecules.", "Our list of phases has no other structure of this formula, so none was compared.", "r²SCAN can choose the wrong magnetic order, or give one to a crystal that really has none."], "caution": "Some of these results are doubtful; see the notes after them.", "structure": {"cell": {"a": 5.03, "b": 8.751, "c": 5.047, "beta": 109.48}, "sites": [["Li", "2a", 0, 0, 0], ["Li", "2a", 0, 0.3204, 0], ["Li", "2a", 0, 0.656, 0], ["Li", "2b", 0, 0.1563, 0.5], ["Pt", "2b", 0, 0.4921, 0.5], ["Cr", "2b", 0, 0.8241, 0.5], ["O", "4c", 0.2287, 0.6646, 0.7334], ["O", "4c", 0.2389, 0.8284, 0.274], ["O", "4c", 0.2583, 0.4808, 0.267]], "relaxed_in": "r²SCAN", "before_relaxation": {"source": "a calculated one from the Open Quantum Materials Database", "space_group": "C2", "cell": {"a": 5.065, "b": 8.755, "c": 5.066, "beta": 109.63}, "sites": [["Li", "2a", 0, 0, 0], ["Li", "2a", 0, 0.3181, 0], ["Li", "2a", 0, 0.658, 0], ["Li", "2b", 0, 0.159, 0.5], ["Pt", "2b", 0, 0.4919, 0.5], ["Cr", "2b", 0, 0.8258, 0.5], ["O", "4c", 0.2338, 0.6607, 0.7387], ["O", "4c", 0.2444, 0.8313, 0.2633], ["O", "4c", 0.2498, 0.4847, 0.2635]]}}, "values": {"formation_energy_eV_per_atom": -1.86, "energy_above_hull_meV_per_atom": 36, "cohesive_energy_eV_per_atom": 4.57, "band_gap_eV": 0.15, "gap_is_direct": false, "least_direct_gap_eV": 0.31, "density_g_per_cm3": 5.88, "volume_Å3_per_atom": 8.73, "magnetic_order": "ferromagnetic", "kind_of_order_is_decided_in_this_method": false, "net_moment_μB_per_formula_unit": 2.0, "formation_energy_with_spin_orbit_eV_per_atom": -1.868, "band_gap_with_spin_orbit_eV": 0.14, "dimensions_of_bonding": 3, "is_polar": true, "nearest_neighbours_Å": {"Cr–O": 1.91, "Pt–O": 2.02, "Li–O": 2.04}, "neighbours": {"Li1, Li2 and Li3": "6 O at 2.04 to 2.20 Å [LiO₆ octahedron, angles 81 to 98°]", "Li4": "6 O (4 at 2.07 and 2 at 2.08 Å) [LiO₆ octahedron, angles 83 to 95°]", "Pt": "6 O at 2.02 Å [PtO₆ octahedron, angles 83 to 94°]", "Cr": "6 O (2 at 1.91, 2 at 1.94 and 2 at 1.95 Å) [CrO₆ octahedron]", "O1, O2 and O3": "1 Cr at 1.91 to 1.95 Å, 1 Pt at 2.02 Å and 4 Li at 2.04 to 2.20 Å"}, "shortest_distances_of_other_pairs_Å": {"Li–Li": 2.8, "Li–Pt": 2.9, "Pt–Cr": 2.91, "Li–Cr": 2.91}, "lowest_mixture_of_other_formulas": [{"formula": "Li3CrO4", "space_group": "Pmn2_1", "share_of_atoms": 0.444, "formation_energy_eV_per_atom": -2.207, "structure_is_from": "the Materials Project"}, {"formula": "Li2PtO3", "space_group": "C2", "share_of_atoms": 0.333, "formation_energy_eV_per_atom": -1.495, "structure_is_from": "the Materials Project"}, {"formula": "Li2CrO4", "space_group": "R-3", "share_of_atoms": 0.194, "formation_energy_eV_per_atom": -2.143, "structure_is_from": "the Materials Project"}, {"formula": "Pt", "share_of_atoms": 0.028}], "energy_above_that_mixture_meV_per_atom": 36}, "notes_on_the_results": {"notes": ["Another state ties with parallel spins, which are shown by convention.", "Through their 6 O, Li1 to Li3 each share edges with 8 Li, 2 Pt and 2 Cr, and corners with 2 Li (Li–O–Li 172 to 174°), 2 Pt and 2 Cr. Through its 6 O, Li4 shares edges with 6 Li, 3 Pt and 3 Cr, and corners with 6 Li (Li–O–Li 172 to 174°). Through its 6 O, Pt shares edges with 9 Li and 3 Cr, and corners with 6 Li. Through its 6 O, Cr shares edges with 9 Li and 3 Pt, and corners with 6 Li.", "The magnetic order is undecided, since the lowest states are too close to rank with confidence.", "The gap depends on the order: in r²SCAN and on the same k-points, another state, with opposed spins and no net moment, has a gap that is 0.13 eV wider.", "The band gap is indirect, from the zone-boundary point k = (0, 1, 0) to Γ. Both edges of the gap belong to the majority spin. The least direct gap within one spin lies at the zone-boundary point k = (0, 1, 0). Here k is in the reciprocal axes of the conventional cell.", "Spin–orbit coupling changes the gap by at most a third, and on average narrows the direct gaps by under a third of the least one, so the bands are taken not to be inverted by it.", "Without a U, the gap in r²SCAN of a compound with moments on an open d shell can be several times too narrow."]}, "run_times": {"relaxation_and_ground_state": ["The learned potential PET-OMat, first guess at the structure, which DFT may not use (12 atoms): 9 s on 4 vCPUs (Intel Xeon).", "r²SCAN single point, 12 runs (12 atoms): from 17 s (5×5×5 k-mesh, light settings) to 74 s (192 k-points, spin-polarised, light settings) on 4 vCPUs (Intel Xeon), summing to 7.1 min.", "r²SCAN single point, 12 runs (spin-polarised): from 6 s (24 atoms, 75 k-points, light settings) to 36 s (24 atoms, 96 k-points, light settings) on 16 vCPUs, summing to 4.0 min.", "r²SCAN relaxation (12 atoms, 360 k-points, spin-polarised, 9 steps): 21 s on 16 vCPUs (AMD EPYC).", "r²SCAN single point with band energies, 2 runs (12 atoms, 450 k-points, spin-polarised): 31 s (bands at 10 k-points) and 39 s (bands at 308 k-points) on 16 vCPUs (Intel Xeon).", "r²SCAN single point with band energies (12 atoms, 5×5×5 k-mesh, bands at 16 k-points, spin-polarised): 31 s on 4 vCPUs (Intel Xeon).", "r²SCAN+SOC single point with band energies, 2 runs (12 atoms, 5×5×5 k-mesh): 11 s (with a search for the band edges over many further k-points) and 27 s (bands at 16 k-points) on 16 vCPUs.", "Together these used 2.2 vCPU-hours."]}}